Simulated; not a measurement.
{"formula": "CuAuIn2", "space_group": "Amm2", "property": "Bader charges", "method": {"name": "r²SCAN, with Bader's analysis of the density", "program": "our DFT code", "known_error": "In our tests on over 100 crystals, our DFT code's and VASP's mean charges of an element differed by 0.01 e in the median, and by about 0.3 e at most, in perchlorates, where our DFT code's match a calculation with all the electrons."}, "notes": ["Sites are numbered by element in the order of the structure's list, and are given only where an element's atoms differ by 0.05 e or more.", "A Bader charge is not an oxidation state: in a salt it's usually smaller, and in an alloy it also counts how the atoms share the space.", "Our own script averages the atoms' charges, and gives any maximum of the density on a bond between two like atoms of a non-metal or metalloid to those atoms.", "Electrons between the atoms, as in an electride, count as an atom's unless the density has a maximum there.", "The values leave out spin–orbit coupling."], "values": {"mean_charges_e": {"Cu": -0.19, "Au": -0.92, "In": 0.55}, "charges_of_unlike_sites_e": {"In1": 0.58, "In2": 0.53}, "mean_basin_volumes_Å3": {"Cu": 15.6, "Au": 23.0, "In": 19.6}}, "structure": {"cell": {"a": 4.163, "b": 3.651, "c": 10.235}, "sites": [["Cu", "2a", 0, 0, 0], ["Au", "2b", 0.5, 0, 0.1593], ["In", "2a", 0, 0, 0.7386], ["In", "2b", 0.5, 0, 0.4364]], "relaxed_in": "r²SCAN", "starting_structure": "a calculated one from the Alexandria database"}, "ground_state": {"method": "r²SCAN", "program": "our DFT code", "energy_above_hull_meV_per_atom": 116, "magnetic_order": "none"}, "notes_on_the_results": {"notes": ["The remaining notes are on the crystal's structure and ground state.", "The crystal's relaxation began in space group Pm with 4 atoms in the primitive cell, and ended within 0.03 Å of the higher symmetry of space group Amm2."]}, "run_times": {"this_property": ["Our DFT code, r²SCAN single point with Bader charges (4 atoms, 2,808 k-points): 24 s on 16 vCPUs (AMD EPYC)."]}}